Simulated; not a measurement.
{"formula": "KCuVCl6", "space_group": "C2", "property": "magnetic ground state among collinear orders", "method": {"name": "r²SCAN+U+rVV10 (U = 1 eV on V)", "program": "dft", "known_error": "On oxides and halides with a U in our tests, it told rightly whether a magnet has a net moment or is an antiferromagnet in 158 of 184, missed measured ordered moments by 0.3 μB on average, and gave an order to 10 of 11 that really have none. Its competing phases and elements may have used any of our builds. Put on one zero, their energies agreed within 0.13 meV per atom in nine of ten, but about one magnetic run in fifty ended in another state."}, "notes": ["The moments are spins alone, and a site's is that within a sphere whose radius is about 0.4 of its atom's shortest bond.", "A label such as Cl1 counts that element's sites, in the structure's order.", "r²SCAN binds monovalent Cu in halides too weakly against divalent Cu and the metal, by 0.3 to 0.5 eV for each Cu atom in our tests against measurement. So it makes the real CuCl, CuBr and CuI unstable, and halides with less Cu too stable.", "With a U, an order of the d orbitals can distort a crystal far more than it really does."], "caution": "Some of these results are doubtful; see the notes after them.", "structure": {"cell": {"a": 6.559, "b": 10.421, "c": 6.725, "beta": 94.49}, "sites": [["K", "2a", 0, 0, 0], ["Cu", "2b", 0, 0.6911, 0.5], ["V", "2b", 0, 0.3464, 0.5], ["Cl", "4c", 0.1227, 0.5282, 0.7059], ["Cl", "4c", 0.1657, 0.2123, 0.7306], ["Cl", "4c", 0.1914, 0.842, 0.6793]], "relaxed_in": "r²SCAN+U+rVV10 (U = 1 eV on V)", "starting_structure": "a calculated one from the Alexandria database"}, "values": {"magnetic_order": "ferrimagnetic", "kind_of_order_is_decided_in_this_method": false, "net_moment_μB_per_formula_unit": 1.0, "magnetisation_T": 0.051, "site_moments_μB": {"Cu": -0.58, "V": 1.71, "Cl1": -0.09, "Cl3": -0.08}, "list_of_orders": [{"order": "spins opposed in all of the Cu–V pairs at 3.59 Å, all at 3.67 Å and all of the Cu–Cu pairs at 6.70 Å", "energy_meV_per_magnetic_atom": -16.2}, {"order": "the ground state's order (spins opposed in all of the Cu–V pairs at 3.59 Å, all at 3.67 Å and none of the Cu–Cu pairs at 6.70 Å)", "energy_meV_per_magnetic_atom": -16.1}, {"order": "spins opposed in none of the Cu–V pairs at 3.59 Å, all at 3.67 Å and all of the Cu–Cu pairs at 6.70 Å", "energy_meV_per_magnetic_atom": -15.3}, {"order": "parallel spins", "energy_meV_per_magnetic_atom": 0}]}, "ground_state": {"method": "r²SCAN+U+rVV10", "program": "dft", "energy_above_hull_meV_per_atom": 22}, "notes_on_the_results": {"notes": ["By their coarse meshes of k-points, the list's energies can be several meV off.", "The crystal's relaxation began in space group P312 with 9 atoms in the primitive cell, and didn't keep that symmetry.", "The magnetic order is undecided, since the lowest states are too close to rank with confidence. One of them has opposed spins and no net moment, and the values are for another. Spins are opposed in all of the Cu–V pairs at 3.59 Å and in all at 3.66 Å.", "This is the lowest state found from 15 collinear starts. The list's distances and energies, per Cu or V atom, are from rougher runs with fewer k-points, on the structure relaxed from parallel spins. With the two compared states relaxed and with the full k-points, this state lies 17.8 meV per Cu or V atom below parallel spins. The gap depends on the order: in r²SCAN+U+rVV10 and on the same k-points, another state, with opposed spins and no net moment, has a gap that is 0.10 eV wider. The list leaves out further states, from −15.3 up.", "The electrons with a U may settle in several states, and this is the lowest that a search found in this cell. The orbitals with a U have less symmetry than the starting structure, and the atoms were free to follow. A run that starts from free atoms' orbitals, with high parallel spins, ends instead in a metal. That lies 34 meV per atom above the lowest state that a search of the orbitals finds, with both on a starting guess that a learned potential had relaxed and DFT hadn't.", "The crystal has moments on Cu, which has no U, and in our tests on such compounds the gap in r²SCAN+U+rVV10 was typically a third of HSE06's."]}}